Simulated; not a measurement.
{"formula": "ScNiPd", "space_group": "C2/m", "property": "orbital make-up of the electronic states", "method": {"name": "r²SCAN, with Löwdin's projections of the states", "program": "our DFT code", "known_error": "In our tests on 61 crystals, our DFT code and VASP agreed within 0.05 eV on a centre and 1 point on a share nine times in ten, but another choice of orbitals often changes a share by 10 to 60% of itself, and typically moves a centre by 0.1 eV, or by 0.3 for an early metal's d and 0.7 for a metal's p."}, "notes": ["Our DFT code projects the states on free atoms' orbitals, made orthogonal by Löwdin's method, and our own script averages over energy, so counts and shares are approximate.", "A shell's centre is the mean energy of the middle 80% of its filled states, over all its element's atoms, and its marks are the means around their 10% and 90% points. Its count includes its share of the bonds, so a formally empty shell has one too.", "Energies are from the Fermi level, and states are counted down to −12 eV, or −17 for Sc 3d. A shell may have gaps between its marks, so its centre is a mean and needn't be a level. Weight in a distant band can pull a mark far out, and the centre too.", "Densities of states are of both spins, and are converged to about 5%, except beside narrow peaks and in dips. Those at the Fermi level are averaged over about 0.1 eV, so beside a steep edge they take in its tail.", "The rest of the states lies in shells that aren't named, such as most elements' outer s, or in no orbital, as between the atoms. Most metals' empty p shells aren't projected on, so their neighbours' counts and shares take in part of that weight.", "The d shell of Sc is wide enough to take in part of the neighbours' states, so its weight in the filled states and at the Fermi level can be too high."], "structure": {"cell": {"a": 8.217, "b": 4.065, "c": 5.465, "beta": 100.94}, "sites": [["Sc", "4i", 0.3439, 0, 0.214], ["Ni", "4i", 0.3308, 0, 0.6897], ["Pd", "2a", 0, 0, 0], ["Pd", "2c", 0, 0, 0.5]], "relaxed_in": "r²SCAN", "starting_structure": "a calculated one from the Alexandria database"}, "values": {"filled_shells": {"Sc 3d": {"electrons_per_atom": 1.9, "centre_eV": -2.55, "lower_mark_eV": -4.7, "upper_mark_eV": -0.6}, "Ni 3d": {"electrons_per_atom": 8.9, "centre_eV": -1.66, "lower_mark_eV": -3.1, "upper_mark_eV": -1.0}, "Pd 4d": {"electrons_per_atom": 9.3, "centre_eV": -3.63, "lower_mark_eV": -4.8, "upper_mark_eV": -1.7}}, "states_at_the_fermi_level_per_eV_per_atom": 0.4, "mean_states_per_eV_per_atom_in_ranges_from_the_fermi_level": {"−1.5 to 0 eV": 1.24, "−0.3 to 0 eV": 0.4, "0 to 0.3 eV": 0.42, "0 to 1.5 eV": 0.64}, "shares_at_the_fermi_level_percent": {"Sc 3d": 40, "Ni 3d": 20, "Pd 4d": 10, "the rest": 30}, "states_at_the_fermi_level_per_eV_per_atom_of_its_element": {"Sc 3d": 0.48, "Ni 3d": 0.25, "Pd 4d": 0.12}}, "ground_state": {"method": "r²SCAN", "program": "our DFT code", "energy_above_hull_meV_per_atom": 102, "magnetic_order": "none"}, "notes_on_the_results": {"notes": ["Within 1.5 eV of the Fermi level the density of states, per eV and atom and averaged over about 0.1 eV, is highest (3.07) at −1.45 eV. It stays above half of that from −2.08 to −1.02 eV, which reaches beyond those 1.5 eV. Within 1.5 eV of the Fermi level it is lowest (0.37) at −0.45 eV."]}, "run_times": {"this_property": ["Our DFT code, r²SCAN single point with density of states (6 atoms, 700 k-points, 3,888-point k-mesh for the density of states): 27 s on 16 vCPUs (AMD EPYC)."]}}